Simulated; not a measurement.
{"formula": "Th2Ru6C5", "space_group": "P4/mbm", "property": "Bader charges", "method": {"name": "r²SCAN, with Bader's analysis of the density", "program": "our DFT code", "known_error": "In our tests on over 100 crystals, our DFT code's and VASP's mean charges of an element differed by 0.01 e in the median, and by about 0.3 e at most, in perchlorates, where our DFT code's match a calculation with all the electrons."}, "notes": ["Sites are numbered by element in the order of the structure's list, and are given only where an element's atoms differ by 0.05 e or more.", "A Bader charge is not an oxidation state: in a salt it's usually smaller, and in an alloy it also counts how the atoms share the space.", "Our own script averages the atoms' charges, and gives any maximum of the density on a bond between two like atoms of a non-metal or metalloid to those atoms.", "Electrons between the atoms, as in an electride, count as an atom's unless the density has a maximum there.", "The values leave out spin–orbit coupling."], "structure": {"cell": {"a": 9.103, "c": 4.179}, "sites": [["Th", "4g", 0.1736, 0.6736, 0], ["Ru", "2a", 0, 0, 0], ["Ru", "2c", 0, 0.5, 0.5], ["Ru", "8j", 0.0714, 0.2115, 0.5], ["C", "2b", 0, 0, 0.5], ["C", "8k", 0.374, 0.874, 0.1712]], "relaxed_in": "r²SCAN", "starting_structure": "a measured one from the Crystallography Open Database"}, "values": {"mean_charges_e": {"Th": 2.04, "Ru": 0.02, "C": -0.84}, "charges_of_unlike_sites_e": {"Ru1": -0.16, "Ru2": 0.07, "Ru3": 0.05, "C1": -1.08, "C2": -0.78}, "mean_basin_volumes_Å3": {"Th": 18.9, "Ru": 15.7, "C": 8.2}}, "ground_state": {"method": "r²SCAN", "program": "our DFT code", "energy_above_hull_meV_per_atom": 0, "magnetic_order": "none"}, "run_times": {"this_property": ["Our DFT code, r²SCAN single point with Bader charges (26 atoms, 252 k-points): 32 s on 16 vCPUs (AMD EPYC)."]}}